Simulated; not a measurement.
{"reaction": "Bi(OtBu)3 + H2O → Bi(OH)(OtBu)2 + tBuOH", "what": "Exchange of OtBu in tris(tert-butoxo)bismuth with H2O, in the gas", "ligands": {"OtBu": "tert-butoxo", "OH": "hydroxo"}, "about": "Each species is calculated as one uncharged molecule in vacuum, in its lowest form found, whatever its form in a real solid, liquid or vapour. Molecules are chosen to fill series, and some have never been made.", "series": ["Exchange of OtBu in M(OtBu)3 with H2O, in the gas", "Exchange of X in BiX3 with H2O, in the gas", "Exchange of OtBu in Bi(OtBu)3 with a co-reactant, in the gas"], "method": {"program": "The DFT code, in Gaussian basis sets, with all electrons and scalar relativity (X2C).", "structures": "Shapes, conformers and spins were searched with the learned potential OrbMol-v2. The lowest few of each spin were then relaxed in PBE0-D3(BJ), which also gave the harmonic vibrations. That used x2c-TZVPPall on C and H, and the energies' basis on other atoms.", "energies": "Single points on those structures, each with a search for lower electronic states, in x2c-TZVPPall (quadruple zeta from K on) with added diffuse functions, and with no counterpoise correction. Open shells are unrestricted, and so is a singlet where that lowers it. Each species has the spin that is lowest in ωB97M-V, which is the main method. ωB97M(2) is a double hybrid.", "thermal_terms": "An ideal gas at 1 bar, of rigid rotors with PBE0-D3(BJ)'s unscaled harmonic vibrations. The entropy of modes under about 100 cm⁻¹ is damped by Grimme's formula. Only one conformer counts, so entropies and free energies of floppy molecules are rough. All the methods share these terms, and the spin–orbit shift.", "charges_and_bond_orders": "Intrinsic charges and spin populations come from the DFT code's own form of intrinsic atomic orbitals, and bond orders are Wiberg–Mayer indices in similar orbitals.", "spin_orbit_coupling": "Its shift is that of self-consistent two-component PBE0, in a triple-zeta basis with spin–orbit core potentials on heavy atoms. A light degenerate radical has its first-order lowering instead, and a free F, Cl or Br atom has its hydride's shift plus that lowering (an atom's from the DFT code's built-in PBE atom)."}, "check_against_measurements": "This reaction counts as unchecked, as the check had too few cases like it. On 30 measured exchange enthalpies (nearly all the mean, per ligand, of replacing all of a centre's halides, methyls or hydrides with HF or water), ωB97M-V is off by a mean of 5 kJ/mol (11%), and passes the marks that were set beforehand.", "check_of_the_search": "Of 139 random reactions that were searched again, with 2.5 times the effort and other random starts, 0 of 263 species and 2 of 32 saddles came out over 4 kJ/mol lower. The largest fall in a barrier was 41 kJ/mol (13%). The reaction enthalpies moved by a mean of 0.1 kJ/mol (0.04%). That leaves out 1 whose repeat hadn't ended.", "products_less_reactants": {"enthalpy_at_298_K_kJ_per_mol": {"ωB97M-V": 1.9, "PBE0-D3(BJ)": 1.4, "r²SCAN-D4": 0.3, "ωB97M(2)": 4.4}, "agreement": "The 4 values leave its sign open, as at least one is within 4 kJ/mol of zero. They span 4 kJ/mol.", "no_value": {"CCSD(T)": "A run failed, or lacked memory."}, "its_parts_kJ_per_mol": {"ωB97M-V electronic energy": -0.3, "spin–orbit shift": 1.0, "PBE0-D3(BJ) zero-point energy": 5.7, "heating to 298 K": -4.4}, "PBE0-D3(BJ)_entropy_at_298_K_J_per_mol_K": 37, "ωB97M-V_Gibbs_energy_at_1_bar_kJ_per_mol": {"298 K": -9, "500 K": -19, "700 K": -30}, "D3(BJ)_dispersion's_part_of_PBE0's_value_kJ_per_mol": 15.2}, "barrier": {"path": "One step, in the reactant's spin, in which one molecule of the co-reactant binds to the centre, and passes a hydrogen to the leaving ligand's donor atom. No other mechanism was searched, and one may be faster. Any complex of the two reactants isn't calculated here. Where a Lewis acid meets a base such as NH3 or H2O, the barrier from their complex can be higher by 100 kJ/mol or more.", "search": "It's the lowest found in 48 tries with the learned potential OrbMol-v2, refined in PBE0-D3(BJ). Only the potential's own saddle, which lies close by, was followed downhill to both sides.", "check_against_measurements": "This kind of step is unchecked, as the check had no such case. A check on 9 measured activation energies (of β-hydride elimination from alkyls of B, Al and Ga, and of the decay of SiH4, Si2H6 and GeH4) missed its marks, as only 5 gave a saddle in PBE0. With ωB97M-V added for such saddles, 9 of the same cases give one, and ωB97M-V is off by a mean of 10 kJ/mol (6.3%), and most on Si2H6, whose saddle lies under its products. Its changes between like molecules are 83% off, and too few are clear for a verdict.", "from_the_separate_reactants_to_the_saddle_without_tunnelling": {"enthalpy_at_298_K_kJ_per_mol": {"ωB97M-V": 19.3, "PBE0-D3(BJ)": 13.8, "r²SCAN-D4": 6.2, "ωB97M(2)": 23.7}, "agreement": "The 4 values agree on its sign. They span 17 kJ/mol, or 91% of ωB97M-V's.", "its_parts_kJ_per_mol": {"ωB97M-V electronic energy": 21.0, "spin–orbit shift": 2.0, "PBE0-D3(BJ) zero-point energy": 2.6, "heating to 298 K": -6.3}, "PBE0-D3(BJ)_entropy_at_298_K_J_per_mol_K": -169, "ωB97M-V_Gibbs_energy_at_1_bar_kJ_per_mol": {"298 K": 70, "500 K": 104, "700 K": 138}, "D3(BJ)_dispersion's_part_of_PBE0's_value_kJ_per_mol": -12.2}, "saddle_in_PBE0-D3(BJ)": {"imaginary_wavenumber_cm⁻¹": 436, "breaking": [{"bond": "O–H", "length_Å": 1.328, "order": 0.33}, {"bond": "Bi–O", "length_Å": 2.281, "order": 0.42}], "forming": [{"bond": "O–H", "length_Å": 1.106, "order": 0.52}, {"bond": "Bi–O", "length_Å": 2.313, "order": 0.41}], "moving_hydrogen's_intrinsic_charge_e": 0.37, "centre's_intrinsic_charge_e": 1.48, "atoms_Å": "Bi 0.000 0.000 0.000; C -2.359 2.712 1.347; C -2.726 1.335 0.812; C -3.955 0.798 1.533; C -2.991 1.397 -0.686; O -1.687 0.404 1.099; H -1.454 3.075 0.859; H -3.171 3.422 1.170; H -2.180 2.658 2.421; H -4.809 1.464 1.392; H -4.215 -0.191 1.154; H -3.753 0.716 2.602; H -3.837 2.049 -0.910; H -2.122 1.797 -1.213; H -3.222 0.401 -1.072; C 0.249 2.623 -2.507; C 1.151 2.605 -1.275; C 1.533 4.035 -0.910; C 2.413 1.799 -1.582; O 0.453 2.076 -0.164; H -0.056 1.609 -2.784; H -0.650 3.208 -2.308; H 0.759 3.059 -3.369; H 0.637 4.604 -0.659; H 2.044 4.533 -1.738; H 2.195 4.043 -0.042; H 3.044 1.720 -0.697; H 2.994 2.266 -2.380; H 2.167 0.786 -1.918; C 3.004 1.764 2.210; C 1.953 0.808 2.737; C 2.530 -0.091 3.819; C 0.742 1.572 3.247; O 1.570 -0.061 1.654; H 3.849 1.211 1.795; H 3.369 2.404 3.014; H 2.573 2.394 1.434; H 3.378 -0.658 3.432; H 1.777 -0.795 4.179; H 2.869 0.508 4.666; H -0.042 0.887 3.574; H 0.340 2.207 2.458; H 1.024 2.202 4.093; O -0.030 -1.741 1.523; H 0.943 -0.931 1.925; H -0.842 -1.608 2.018"}}, "rates": {"method": "Transition-state theory for this one path, with no tunnelling or recrossing, for a free precursor molecule in 100 Pa of the co-reactant. It's capped where the step or its reverse would outrun the collisions of hard spheres 5 Å across. Where the two bind by over about 90 kJ/mol, most of the precursor can be held as their complex, and reacts more slowly than this. It's the forward rate alone, in the high-pressure limit, so a small molecule at a reactor's pressure can be far slower, and a surface far faster. The rates aren't checked against measurements, and an error of 10 kJ/mol changes one 8-fold at 300 °C. The methods share their entropies, whose error can be tenfold too, and isn't in the spread.", "200 °C": {"log10_of_the_rate_per_s": {"ωB97M-V": -1.0, "PBE0-D3(BJ)": -0.4, "r²SCAN-D4": 0.5, "ωB97M(2)": -1.5}, "spread_across_methods_in_powers_of_ten": 1.9, "in_ωB97M-V": {"set_by": "the saddle", "ΔH_kJ_per_mol": 19, "log10_of_the_prefactor_of_exp(−ΔH/RT)_per_s": 1.1}}, "300 °C": {"log10_of_the_rate_per_s": {"ωB97M-V": -0.5, "PBE0-D3(BJ)": 0.0, "r²SCAN-D4": 0.7, "ωB97M(2)": -0.9}, "spread_across_methods_in_powers_of_ten": 1.6, "in_ωB97M-V": {"set_by": "the saddle", "ΔH_kJ_per_mol": 19, "log10_of_the_prefactor_of_exp(−ΔH/RT)_per_s": 1.2}}, "400 °C": {"log10_of_the_rate_per_s": {"ωB97M-V": -0.2, "PBE0-D3(BJ)": 0.2, "r²SCAN-D4": 0.8, "ωB97M(2)": -0.5}, "spread_across_methods_in_powers_of_ten": 1.4, "in_ωB97M-V": {"set_by": "the saddle", "ΔH_kJ_per_mol": 20, "log10_of_the_prefactor_of_exp(−ΔH/RT)_per_s": 1.3}}}, "species": [{"species": "Bi(OtBu)3", "name": "tris(tert-butoxo)bismuth", "formula": "C12H27BiO3", "spin": "singlet", "starts_relaxed": {"by the learned potential": 48, "by DFT, until clearly higher": 2}, "in_PBE0-D3(BJ)": {"bonds_to_the_centre": [{"ligand": "OtBu", "count": 1, "distances_Å": {"Bi–O": 2.053}, "bond_order": 0.74, "relaxed_force_constant_N_per_m": 262, "ligand's_intrinsic_charge_e": -0.47}, {"ligand": "OtBu", "count": 1, "distances_Å": {"Bi–O": 2.075}, "bond_order": 0.69, "relaxed_force_constant_N_per_m": 238, "ligand's_intrinsic_charge_e": -0.49}, {"ligand": "OtBu", "count": 1, "distances_Å": {"Bi–O": 2.039}, "bond_order": 0.78, "relaxed_force_constant_N_per_m": 268, "ligand's_intrinsic_charge_e": -0.47}], "angles_degrees": {"O–Bi–O": [93, 97, 100]}, "centre's_charge_e": {"intrinsic": 1.43, "Bader": 1.8}, "dipole_moment_D": 2.48, "highest_filled_level_eV": -7.02, "orbital_gap_eV": 6.4, "zero_point_energy_kJ_per_mol": 986.2, "entropy_at_298_K_J_per_mol_K": 650, "strongest_harmonic_infrared_bands_[cm⁻¹,km/mol]": [[968, 444], [1212, 425], [1386, 119], [3047, 106], [3132, 226]], "atoms_Å": "Bi 0.000 0.000 0.000; C -3.785 0.746 1.846; C -2.668 1.271 0.956; C -3.044 1.092 -0.511; C -2.394 2.740 1.251; O -1.513 0.509 1.291; H -3.497 0.836 2.894; H -4.707 1.310 1.690; H -3.978 -0.307 1.633; H -3.970 1.620 -0.744; H -2.266 1.500 -1.162; H -3.196 0.034 -0.742; H -3.276 3.351 1.045; H -2.129 2.863 2.303; H -1.563 3.095 0.641; C 0.589 2.071 -2.912; C 1.229 2.369 -1.561; C 1.424 3.870 -1.395; C 2.572 1.657 -1.443; O 0.351 1.978 -0.518; H 0.438 0.994 -3.042; H -0.382 2.564 -2.984; H 1.215 2.417 -3.737; H 0.461 4.380 -1.450; H 2.077 4.271 -2.173; H 1.867 4.082 -0.421; H 2.996 1.806 -0.450; H 3.279 2.028 -2.187; H 2.467 0.579 -1.606; C 3.073 0.066 3.075; C 1.628 0.361 2.698; C 0.677 -0.285 3.697; C 1.398 1.864 2.640; O 1.445 -0.243 1.418; H 3.246 -1.011 3.089; H 3.305 0.470 4.063; H 3.751 0.515 2.348; H 0.837 -1.365 3.719; H -0.357 -0.089 3.412; H 0.845 0.108 4.702; H 0.369 2.089 2.362; H 2.059 2.325 1.905; H 1.597 2.314 3.616"}}, {"species": "H2O", "name": "water", "formula": "H2O", "smiles": "O", "spin": "singlet"}, {"species": "Bi(OH)(OtBu)2", "name": "bis(tert-butoxo)(hydroxo)bismuth", "formula": "C8H19BiO3", "spin": "singlet", "starts_relaxed": {"by the learned potential": 40, "by DFT, until clearly higher": 2}, "in_PBE0-D3(BJ)": {"bonds_to_the_centre": [{"ligand": "OH", "count": 1, "distances_Å": {"Bi–O": 2.065}, "bond_order": 0.73, "relaxed_force_constant_N_per_m": 260, "ligand's_intrinsic_charge_e": -0.5}, {"ligand": "OtBu", "count": 1, "distances_Å": {"Bi–O": 2.065}, "bond_order": 0.7, "relaxed_force_constant_N_per_m": 253, "ligand's_intrinsic_charge_e": -0.49}, {"ligand": "OtBu", "count": 1, "distances_Å": {"Bi–O": 2.038}, "bond_order": 0.78, "relaxed_force_constant_N_per_m": 276, "ligand's_intrinsic_charge_e": -0.47}], "angles_degrees": {"O–Bi–O": [95, 98, 101]}, "centre's_charge_e": {"intrinsic": 1.46, "Bader": 1.82}, "dipole_moment_D": 1.44, "highest_filled_level_eV": -7.39, "orbital_gap_eV": 6.78, "zero_point_energy_kJ_per_mol": 692.3, "entropy_at_298_K_J_per_mol_K": 552, "strongest_harmonic_infrared_bands_[cm⁻¹,km/mol]": [[544, 98], [970, 237], [979, 99], [1211, 213], [3131, 132]], "atoms_Å": "Bi 0.000 0.000 0.000; O -1.533 1.072 0.873; H -2.315 0.533 1.017; C -2.987 0.623 -2.369; C -1.513 0.400 -2.685; C -0.769 1.731 -2.653; C -1.356 -0.250 -4.052; O -0.974 -0.520 -1.746; H -3.457 1.269 -3.114; H -3.096 1.090 -1.389; H -3.514 -0.333 -2.362; H -1.144 2.407 -3.423; H 0.299 1.579 -2.835; H -0.908 2.234 -1.691; H -1.787 0.375 -4.837; H -0.300 -0.413 -4.274; H -1.860 -1.218 -4.063; C -2.656 -2.177 0.744; C -1.269 -2.807 0.754; C -1.034 -3.594 -0.528; C -1.116 -3.711 1.968; O -0.257 -1.813 0.895; H -2.774 -1.524 -0.123; H -2.818 -1.607 1.662; H -3.428 -2.947 0.688; H -1.756 -4.409 -0.621; H -1.127 -2.940 -1.395; H -0.031 -4.025 -0.519; H -0.113 -4.140 1.991; H -1.843 -4.526 1.939; H -1.267 -3.140 2.886"}}, {"species": "tBuOH", "name": "tert-butanol", "formula": "C4H10O", "smiles": "CC(C)(C)O", "spin": "singlet"}], "run_times": ["search over shapes, conformers and spins, with the learned potential OrbMol-v2, 4 runs (3 to 43 atoms): 13 to 758 s each on 4 vCPUs (AMD EPYC).", "PBE0-D3(BJ) relaxations and vibrations, in the DFT code, 2 runs (31 to 43 atoms): 488 to 931 s each on 16 vCPUs (AMD EPYC).", "single points in four functionals, with PBE0's charges and bond orders, in the DFT code, 2 runs (31 to 43 atoms): 204 to 402 s each on 16 vCPUs (AMD EPYC).", "PBE0-D3(BJ) relaxations and vibrations, in the DFT code, 2 runs (3 to 15 atoms): 7 to 30 s each on 4 vCPUs (AMD EPYC).", "single points in four functionals, with PBE0's charges and bond orders, in the DFT code, 2 runs (3 to 15 atoms): 13 to 38 s each on 4 vCPUs (AMD EPYC).", "PBE0 single points without and with spin–orbit coupling, in the DFT code, 3 runs (31 to 46 atoms): 22 to 44 s each on 16 vCPUs (AMD EPYC).", "CCSD(T), not tried on CPUs once it had given no value on a GPU: 2 s on 4 vCPUs (AMD EPYC).", "PBE0 single points without and with spin–orbit coupling, in the DFT code, 2 runs (3 to 15 atoms): 3 to 5 s each on 4 vCPUs (AMD EPYC).", "CCSD(T) in a triple-zeta basis, and MP2 in a quadruple-zeta one, in the DFT code (3 atoms): 3 s on 4 vCPUs (AMD EPYC).", "CCSD(T) in a triple-zeta basis, and MP2 in a quadruple-zeta one, in the DFT code (31 atoms): 80 s on one H100.", "CCSD(T) in a triple-zeta basis, and MP2 in a quadruple-zeta one, in the DFT code (15 atoms): 28 s on 16 vCPUs (AMD EPYC).", "search for the saddle point, with the learned potential OrbMol-v2 (46 atoms): 3,108 s on 4 vCPUs (AMD EPYC).", "PBE0-D3(BJ) saddle search and vibrations, in the DFT code (46 atoms): 498 s on 32 vCPUs (AMD EPYC).", "single points in four functionals, with PBE0's charges and bond orders, in the DFT code (46 atoms): 268 s on 32 vCPUs (AMD EPYC)."]}